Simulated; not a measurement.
{"formula": "LiN3", "space_group": "C2/m", "property": "electric field gradients and quadrupole couplings", "method": {"name": "r²SCAN", "program": "dft", "known_error": "In our tests on 74 crystals, 83 quadrupole couplings of various elements lay typically 10% from the measured ones, and within 25% four times in five, though small ones can be far off."}, "notes": ["The gradients are for atoms at rest. Vzz is the tensor's principal value of largest size. A coupling is the size of eQVzz/h, for the isotope's tabulated quadrupole moment Q (Stone, IAEA, INDC(NDS)-0833, 2021). A site's number counts its element's sites in the structure's order.", "The remaining notes are on the crystal's structure and ground state.", "r²SCAN makes azides too stable beside N₂. So an azide can seem stable though the real one would release energy by giving off N₂.", "The gap in r²SCAN is typically 20 to 30% too narrow, by our tests."], "structure": {"cell": {"a": 5.541, "b": 3.296, "c": 4.849, "beta": 105.03}, "sites": [["Li", "2a", 0, 0, 0], ["N", "2d", 0, 0.5, 0.5], ["N", "4i", 0.3849, 0, 0.2605]], "relaxed_in": "r²SCAN", "starting_structure": "a calculated one from the Materials Project"}, "values": {"sites": {"Li": {"Vzz_1e21_V_per_m2": 0.04, "asymmetry": 0.53, "isotope": "7Li", "quadrupole_coupling_size_MHz": 0.039, "highest_NQR_line_MHz": 0.02}, "N1": {"Vzz_1e21_V_per_m2": -1.54, "asymmetry": 0.11, "Vzz_axis": "towards a neighbouring N", "isotope": "14N", "quadrupole_coupling_size_MHz": 0.763, "highest_NQR_line_MHz": 0.593}, "N2": {"Vzz_1e21_V_per_m2": 4.5, "asymmetry": 0.0, "Vzz_axis": "towards a neighbouring N", "isotope": "14N", "quadrupole_coupling_size_MHz": 2.23, "highest_NQR_line_MHz": 1.67}}}, "ground_state": {"method": "r²SCAN", "program": "dft", "energy_above_hull_meV_per_atom": 52, "magnetic_order": "none"}, "notes_on_the_results": {"notes": ["By Löwdin's projections, N1's p orbital along the axis of Vzz holds 1.12 electrons, and the two across it 1.20 each on average; N2's p orbital along the axis of Vzz holds 1.20 electrons, and the two across it 1.37 each on average. These counts move charge from anions to cations, so they compare only between sites with like neighbours, and to about 0.03 electron. In our tests an imbalance of under 0.2 electron followed the gradient poorly."]}, "run_times": {"this_property": ["r²SCAN single point with electric field gradients (4 atoms, 968 k-points): 4 s on 4 vCPUs (AMD EPYC).", "r²SCAN single point (4 atoms, 968 k-points): 4 s on 4 vCPUs (AMD EPYC).", "Together these used 32 vCPU-seconds."]}}